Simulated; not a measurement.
{"formula": "FrInH4", "space_group": "I4_1/amd", "property": "refractive index and optical absorption", "method": {"name": "r²SCAN by independent particles, moved to HSE06's gap, without excitons, local fields, phonons or spin–orbit coupling", "program": "dft", "known_error": "In our tests on 54 crystals with direct gaps over 1.2 eV, it missed the refractive index measured below the gap by 3% on average, while Abbe numbers were about a quarter too high, and absorption near the edge was often only half the measured."}, "notes": ["The remaining notes are on the crystal's structure and ground state.", "Nearly all the compounds of Fr from which the hull is built are copies of like elements' compounds, so a missing competing phase is likelier than usual.", "The gap in r²SCAN is typically 20 to 30% too narrow, by our tests."], "caution": "Some of these results are doubtful; see the notes after them.", "structure": {"origin_choice": 2, "cell": {"a": 5.893, "c": 15.111}, "sites": [["Fr", "4a", 0, 0.75, 0.125], ["In", "4b", 0, 0.25, 0.375], ["H", "16h", 0, 0.0008, 0.3095]], "relaxed_in": "r²SCAN", "starting_structure": "a guess, made by putting other elements into another crystal's structure, with its cell estimated from like compounds, by learned potentials and a fit to DFT's volumes"}, "values": {"refractive_index_at_long_wavelengths": 1.71, "electronic_permittivity": 2.91, "refractive_index_at_589_nm": 1.74, "refractive_index_at_589_nm_by_polarisation": {"across c": 1.75, "along c": 1.74}, "birefringence_at_long_wavelengths": 0.006, "birefringence_at_589_nm": 0.007, "abbe_number": 28, "onset_of_direct_absorption_at_1_per_μm_eV": 5.45, "onset_above_band_gap_eV": 0.4, "onset_of_direct_absorption_at_10_per_μm_eV": 5.73, "direct_absorption_at_589_nm_per_μm": 0, "efficiency_of_an_ideal_solar_cell_0.5_μm_thick_by_direct_absorption_percent": 0.0}, "ground_state": {"method": "r²SCAN", "program": "dft", "energy_above_hull_meV_per_atom": 0, "magnetic_order": "none"}, "notes_on_the_results": {"notes": ["Every transition is moved up by 0.60 eV, which makes the least direct gap 5.30 eV, as in HSE06. The band gap in HSE06 is 5.05 eV, and without phonons nothing is absorbed between the two.", "The transition across r²SCAN's least direct gap, at Γ, is forbidden or nearly so: its Kane energy 2|p|²/m is under 0.01 eV. The first transition at that point whose mean Kane energy is 1 eV or more lies 0.23 eV higher.", "The polarisations' onsets lie close together: their spread, from where one reaches 1 per μm to where all do, is 0.07 eV.", "Up to 12 eV, the mean ε₂, smoothed by 0.1 eV, has peaks of 7.1 at 6.9 eV and 2.8 at 8.6 eV.", "Spin–orbit coupling, which is left out, narrows the least direct gap by 0.08 eV, and may move the onsets by as much.", "The onsets share the error of HSE06's gap. In our tests on crystals other than halides to which it gave 4 to 6 eV, HSE06 missed 14 measured band gaps by 0.4 eV on average, nearly always too narrow, and 28 edges of absorption by as much, either way."]}, "run_times": {"this_property": ["HSE06 single point with band energies (12 atoms, 32 k-points, bands at 2 k-points): 13 s on 16 vCPUs (Intel Xeon).", "r²SCAN single point with independent-particle optics, 2 runs (12 atoms, 75 k-points): 25 s (1 k-point for the optics, 29 empty bands) and 2.6 min (50 empty bands, k·p interpolation between the k-points) on 4 vCPUs (Intel Xeon).", "Together these used 15 vCPU-minutes."]}}